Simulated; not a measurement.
{"formula": "Mg3ZnO4", "space_group": "P-43m", "property": "refractive index and optical absorption", "method": {"name": "r²SCAN by independent particles, moved to HSE06's gap, without excitons, local fields, phonons or spin–orbit coupling", "program": "dft", "known_error": "In our tests on 54 crystals with direct gaps over 1.2 eV, it missed the refractive index measured below the gap by 3% on average, while Abbe numbers were about a quarter too high, and absorption near the edge was often only half the measured."}, "notes": ["The remaining notes are on the crystal's structure and ground state.", "The gap in r²SCAN is typically 20 to 30% too narrow, by our tests."], "caution": "The crystal's structure or ground state is in some doubt; see the notes after the results.", "structure": {"cell": {"a": 4.557}, "sites": [["Mg", "3c", 0, 0.5, 0.5], ["Zn", "1a", 0, 0, 0], ["O", "4e", 0.2518, 0.2518, 0.2518]], "relaxed_in": "r²SCAN", "starting_structure": "a calculated one from the Alexandria database"}, "values": {"refractive_index_at_long_wavelengths": 1.71, "electronic_permittivity": 2.92, "refractive_index_at_589_nm": 1.74, "abbe_number": 35, "onset_of_direct_absorption_at_1_per_μm_eV": 4.46, "onset_above_band_gap_eV": 0.0, "onset_of_direct_absorption_at_10_per_μm_eV": 5.0, "direct_absorption_at_589_nm_per_μm": 0, "efficiency_of_an_ideal_solar_cell_0.5_μm_thick_by_direct_absorption_percent": 0.0}, "ground_state": {"method": "r²SCAN", "program": "dft", "energy_above_hull_meV_per_atom": 107, "magnetic_order": "none"}, "notes_on_the_results": {"notes": ["Every transition is moved up by 1.08 eV, which makes the least direct gap 4.45 eV, as in HSE06. That is also its band gap.", "The transition across r²SCAN's least direct gap, at Γ, is allowed: its Kane energy 2|p|²/m is 6.86 eV, as a mean over polarisations. That is summed over the 3 transitions within about 0.03 eV of the lowest.", "Up to 11 eV, the mean ε₂, smoothed, has peaks of 2.1 at 8.4 eV and 3.2 at 10.1 eV.", "The onsets share the error of HSE06's gap. In our tests on crystals other than halides to which it gave 4 to 6 eV, HSE06 missed 14 measured band gaps by 0.4 eV on average, nearly always too narrow, and 28 edges of absorption by as much, either way.", "The remaining notes are on the crystal's structure and ground state.", "Another structure of this formula, one from the Materials Project in space group Pm-3m, lies 85 meV per atom below the crystal."]}, "run_times": {"this_property": ["HSE06 single point with band energies (8 atoms, 54 k-points, bands at 3 k-points): 12 s on 16 vCPUs (AMD EPYC).", "r²SCAN single point with independent-particle optics, 2 runs (8 atoms, 256 k-points): 5 s (1 k-point for the optics, 13 empty bands) and 29 s (23 empty bands) on 4 vCPUs (AMD EPYC).", "Together these used 5.5 vCPU-minutes."]}}